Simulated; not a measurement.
{"formula": "Ta3Mo2B6", "space_group": "Cmmm", "property": "relaxed structure and formation energy", "method": {"name": "r²SCAN", "program": "dft", "known_error": "On alloys and other crystals with few anions or none in our tests, it missed measured formation enthalpies by 0.05 eV per atom and volumes by 1.5% on average. Its competing phases and elements may have used any of our builds. Put on one zero, their energies agreed within 0.13 meV per atom in nine of ten, but about one magnetic run in fifty ended in another state."}, "notes": ["A learned potential took the relaxation's first steps, and DFT finished it. No distortion of lower symmetry was looked for, except any that an order of spins or orbitals brings, so the crystal may be unstable against one.", "The values with spin–orbit coupling rest on a further run, with no atom moved. All the others leave it out.", "The hull is built from a list of measured and predicted phases of these elements, in the same method. Most of those were relaxed by a learned potential and then loosely by DFT, which in a few left the potential's cell as it was.", "In our tests the cohesive energies of 22 transition metals missed by 0.4 eV per atom on average, and a compound carries its elements' errors in proportion.", "The states at the Fermi level are averaged over about 0.1 eV.", "A label such as Ta1 counts that element's sites, in the structure's order.", "The formation energy is relative to bcc Ta, bcc Mo and α-rhombohedral B.", "Our list of phases has no other structure of this formula, so none was compared."], "structure": {"cell": {"a": 3.114, "b": 22.539, "c": 3.23}, "sites": [["Ta", "2a", 0, 0, 0], ["Ta", "4j", 0, 0.1937, 0.5], ["Mo", "4i", 0, 0.3855, 0], ["B", "4i", 0, 0.2726, 0], ["B", "4j", 0, 0.0824, 0.5], ["B", "4j", 0, 0.4601, 0.5]], "relaxed_in": "r²SCAN", "before_relaxation": {"source": "a guess, made by putting other elements into another crystal's structure, and relaxing or resizing it with learned potentials", "space_group": "Cmmm", "cell": {"a": 3.132, "b": 22.435, "c": 3.219}, "sites": [["Ta", "2a", 0, 0, 0], ["Ta", "4j", 0, 0.1938, 0.5], ["Mo", "4i", 0, 0.3864, 0], ["B", "4i", 0, 0.2729, 0], ["B", "4j", 0, 0.0826, 0.5], ["B", "4j", 0, 0.4604, 0.5]]}}, "values": {"formation_energy_eV_per_atom": -0.712, "energy_above_hull_meV_per_atom": 8, "cohesive_energy_eV_per_atom": 7.28, "band_gap_eV": 0.0, "states_at_fermi_level_per_eV_per_atom": 0.37, "unenhanced_sommerfeld_coefficient_mJ_per_K2_per_mol_of_atoms": 0.87, "density_g_per_cm3": 11.72, "volume_Å3_per_atom": 10.3, "magnetic_order": "none", "formation_energy_with_spin_orbit_eV_per_atom": -0.711, "band_gap_with_spin_orbit_eV": 0.0, "states_at_fermi_level_with_spin_orbit_per_eV_per_atom": 0.36, "dimensions_of_bonding": 3, "is_polar": false, "nearest_neighbours_Å": {"B–B": 1.8, "Mo–B": 2.33, "Ta–B": 2.37}, "neighbours": {"Ta1": "12 B (8 at 2.42 and 4 at 2.46 Å), 4 Mo at 3.01 Å and 4 Ta (2 at 3.11 and 2 at 3.23 Å)", "Ta2": "7 B (4 at 2.37, 2 at 2.40 and 1 at 2.51 Å), 4 Mo at 2.87 Å and 6 Ta (2 at 2.98, 2 at 3.11 and 2 at 3.23 Å)", "Mo": "7 B (2 at 2.33, 4 at 2.36 and 1 at 2.54 Å), 6 Ta (4 at 2.87 and 2 at 3.01 Å) and 4 Mo (2 at 3.11 and 2 at 3.23 Å)", "B1": "2 B at 1.86 Å (113° apart), 6 Ta (4 at 2.37 and 2 at 2.40 Å) and 1 Mo at 2.54 Å", "B2": "2 B at 1.83 Å (117° apart), 4 Mo at 2.36 Å and 3 Ta (2 at 2.46 and 1 at 2.51 Å)", "B3": "3 B (1 at 1.80 and 2 at 1.83 Å), 2 Mo at 2.33 Å and 4 Ta at 2.42 Å"}, "lowest_mixture_of_other_formulas": [{"formula": "TaMoB2", "space_group": "Amm2", "share_of_atoms": 0.727, "formation_energy_eV_per_atom": -0.71, "structure_is_from": "the Materials Project"}, {"formula": "Ta5B12", "space_group": "R-3m", "share_of_atoms": 0.193, "formation_energy_eV_per_atom": -0.711, "structure_is_from": "our own calculations"}, {"formula": "Ta3B4", "space_group": "Immm", "share_of_atoms": 0.08, "formation_energy_eV_per_atom": -0.827, "structure_is_from": "the Materials Project"}], "energy_above_that_mixture_meV_per_atom": 8}, "notes_on_the_results": {"notes": ["The relaxed crystal is itself among the listed phases, one built by analogy with a form of Ta₃V₂B₆.", "No lower state came from starting with parallel or opposed spins."]}, "run_times": {"relaxation_and_ground_state": ["The learned potential PET-MAD, first guess at the structure, which DFT may not use (11 atoms): 16 s on 4 vCPUs (AMD EPYC).", "r²SCAN single point, 3 runs (11 atoms): from 9 s (432 k-points, light settings) to 12 s (100 k-points, spin-polarised) on 4 vCPUs (AMD EPYC), summing to 31 s.", "r²SCAN single point, 9 runs: from 7 s (11 atoms, 432 k-points, spin-polarised, light settings) to 16 s (22 atoms, 216 k-points, spin-polarised, light settings) on 16 vCPUs (AMD EPYC), summing to 96 s.", "r²SCAN relaxation, 2 runs (11 atoms): 9 s (480 k-points, 5 steps) and 12 s (960 k-points, 4 steps) on 16 vCPUs (AMD EPYC).", "r²SCAN single point with band energies (11 atoms, 560 k-points, bands at 429 k-points): 9 s on 16 vCPUs (AMD EPYC).", "r²SCAN single point with density of states (11 atoms, 243 k-points, 1,944-point k-mesh for the density of states): 8 s on 16 vCPUs (AMD EPYC).", "r²SCAN+SOC single point with density of states (11 atoms, 243 k-points, 1,944-point k-mesh for the density of states): 27 s on 16 vCPUs (AMD EPYC).", "Together these used 46 vCPU-minutes."]}}